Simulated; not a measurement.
{"formula": "Sc4PdC2", "space_group": "Cmcm", "property": "electric field gradients and quadrupole couplings", "method": {"name": "r²SCAN", "program": "dft", "known_error": "In our tests on 74 crystals, none a known magnet or with a U, 83 quadrupole couplings lay typically 10% from the measured ones, but small ones can be far off, and in four salts with nearly degenerate d orbitals Fe's Mössbauer splittings were mostly 1.6 to 3 times too large."}, "notes": ["The gradients are for atoms at rest. Vzz is the tensor's principal value of largest size. A coupling is the size of eQVzz/h, for the isotope's tabulated quadrupole moment Q (Stone, IAEA, INDC(NDS)-0833, 2021). A site's number counts its element's sites in the structure's order.", "The gradients are those of the magnetic state, whose order, uneven filling of the orbitals or slight distortion can give a site a gradient or an asymmetry that the structure's symmetry forbids. Where it makes a site's atoms differ, the largest is given. An NQR line leaves out the hyperfine field of that order, which would split it."], "caution": "Some of these results are doubtful; see the notes after them.", "values": {"sites": {"Sc1": {"Vzz_1e21_V_per_m2": 8.67, "asymmetry": 0.07, "Vzz_axis": "at 89° to its shortest bond (to C)", "isotope": "45Sc", "quadrupole_coupling_size_MHz": 46.1, "highest_NQR_line_MHz": 9.88}, "Sc2": {"Vzz_1e21_V_per_m2": -6.97, "asymmetry": 0.2, "Vzz_axis": "along c", "isotope": "45Sc", "quadrupole_coupling_size_MHz": 37.1, "highest_NQR_line_MHz": 7.92}, "Sc3": {"Vzz_1e21_V_per_m2": -1.05, "asymmetry": 0.61, "Vzz_axis": "along a", "isotope": "45Sc", "quadrupole_coupling_size_MHz": 5.61, "highest_NQR_line_MHz": 1.15}, "Pd": {"Vzz_1e21_V_per_m2": null}, "C": {"Vzz_1e21_V_per_m2": 0.5, "asymmetry": 0.66}}}, "structure": {"cell": {"a": 3.412, "b": 11.204, "c": 11.858}, "sites": [["Sc", "4a", 0, 0, 0], ["Sc", "4c", 0, 0.4305, 0.25], ["Sc", "8f", 0, 0.2627, 0.6038], ["Pd", "4c", 0, 0.1155, 0.25], ["C", "8f", 0, 0.3658, 0.0631]], "relaxed_in": "r²SCAN", "starting_structure": "a calculated one from the Alexandria database"}, "ground_state": {"method": "r²SCAN", "program": "dft", "energy_above_hull_meV_per_atom": 75, "magnetic_order": "ferromagnetic", "kind_of_order_is_decided_in_this_method": false}, "notes_on_the_results": {"notes": ["In 10²¹ V/m², Vzz comes out as +3.42 (asymmetry 0.22) at Pd. That isn't given as a value, since it changes much with the k-points.", "At Sc3, a coarser mesh of k-points changes the gradient by 5%.", "At C, a coarser mesh of k-points may change the gradient by up to a quarter, or by 0.04 × 10²¹ V/m² where it is small.", "The remaining notes are on the crystal's structure and ground state.", "The magnetic order is undecided, since the lowest states are too close to rank with confidence. DFT often gives a metal weak moments that the real one lacks, so this one's may not be real."]}, "run_times": {"this_property": ["r²SCAN single point with electric field gradients, 2 runs (14 atoms, spin-polarised): 28 s (450 k-points) and 97 s (900 k-points) on 16 vCPUs."]}}